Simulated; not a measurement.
{"formula": "Ca3Ni6IrB2", "space_group": "R-3m", "property": "Mössbauer parameters", "of": {"nucleus": "193Ir"}, "method": {"name": "r²SCAN", "program": "dft", "known_error": "These runs use's own PAW data, which differ from the ground state's."}, "notes": ["Spin–orbit coupling is left out, which can move the gradients at and beside Ir. In our tests it moved some heavy elements' by next to nothing, and Bi's in Bi₂Se₃ by over half."], "values": {"sites": {"Ir": {"isomer_shift_mm_per_s": 1.26, "quadrupole_splitting_mm_per_s": -5.65, "Vzz_1e21_V_per_m2": -36.6, "asymmetry": 0, "Vzz_axis": "along c"}}}, "structure": {"cell": {"a": 5.105, "c": 21.521}, "sites": [["Ca", "3a", 0, 0, 0], ["Ca", "6c", 0, 0, 0.1459], ["Ni", "18h", 0.1613, 0.8387, 0.3965], ["Ir", "3b", 0, 0, 0.5], ["B", "6c", 0, 0, 0.33]], "relaxed_in": "r²SCAN", "starting_structure": "a guess, made by putting other elements into another crystal's structure, and relaxing or resizing it with learned potentials"}, "ground_state": {"method": "r²SCAN", "program": "dft", "energy_above_hull_meV_per_atom": 0, "magnetic_order": "none"}, "notes_on_the_results": {"notes": ["The parameters are for atoms at rest. Velocities are for the γ ray of 73 keV. The splitting has the sign of eQVzz, for the ground level's tabulated quadrupole moment Q of +751 mb (Stone, IAEA, INDC(NDS)-0833, 2021).", "By Löwdin's projections in the DFT code, Ir's d orbitals hold 8.24 electrons, and dxy + dx²−y² − (dxz + dyz)/2 − dz² is +0.17, with z along the axis of Vzz. These counts move charge from anions to cations, so they compare only between sites with like neighbours, and to about 0.03 electron. A positive imbalance makes Vzz more positive, but uneven p orbitals, which aren't counted, often outweigh it.", "The isomer shift is against Ir metal, from the density at the nucleus by a straight line that is fitted to the measured shifts of 7 sites. So few sites make the known error itself unsure, and five of them are complex ions, which we calculated in salts of our own choice."]}, "run_times": {"this_property": ["r²SCAN single point with electric field gradients (12 atoms, 1,323 k-points): 89 s on 4 vCPUs (Intel Xeon).", "r²SCAN single point with electric field gradients on a coarser k-mesh as a check (12 atoms, 675 k-points): 28 s on 4 vCPUs (Intel Xeon).", "r²SCAN single point (12 atoms, 675 k-points): 38 s on 4 vCPUs (AMD EPYC).", "Together these used 10 vCPU-minutes."]}}